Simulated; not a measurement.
{"formula": "NaMnGe2O6", "space_group": "C2/c", "property": "refractive index and optical absorption", "method": {"name": "r²SCAN+U by independent particles, moved to HSE06's gap, without excitons, local fields, phonons or spin–orbit coupling", "program": "dft", "known_error": "We have no test on magnets, and in our tests on 54 other crystals with direct gaps over 1.2 eV, it missed the refractive index measured below the gap by 3% on average."}, "notes": ["The onsets share the error of HSE06's gap. In our tests on 44 magnetic insulators of 3d metals, HSE06 missed the measured gap, mostly an edge of absorption, by 0.7 eV on average, and was usually too wide.", "The remaining notes are on the crystal's structure and ground state.", "In our tests on oxides, the gap in r²SCAN with a U missed measured ones by 0.5 eV on average, and was about as often too wide as too narrow.", "r²SCAN+U can choose the wrong magnetic order, or give one to a crystal that really has none."], "caution": "Some of these results are doubtful; see the notes after them.", "values": {"refractive_index_at_long_wavelengths": 1.85, "electronic_permittivity": 3.43, "refractive_index_at_589_nm": 1.9, "refractive_index_at_589_nm_by_polarisation": {"nearly perpendicular to the ab plane": 1.8, "along b": 1.94, "at 6° from a": 1.96}, "birefringence_at_long_wavelengths": 0.143, "birefringence_at_589_nm": 0.162, "abbe_number": null, "onset_of_direct_absorption_at_1_per_μm_eV": 2.93, "onset_above_band_gap_eV": 0.19, "onset_of_direct_absorption_at_10_per_μm_eV": 3.69, "direct_absorption_at_589_nm_per_μm": 0, "efficiency_of_an_ideal_solar_cell_0.5_μm_thick_by_direct_absorption_percent": 5.7}, "structure": {"cell": {"a": 9.854, "b": 8.716, "c": 5.597, "beta": 104.77}, "sites": [["Na", "4e", 0, 0.1967, 0.25], ["Mn", "4e", 0, 0.588, 0.25], ["Ge", "8f", 0.2083, 0.0932, 0.7564], ["O", "8f", 0.1092, 0.419, 0.1535], ["O", "8f", 0.1353, 0.0148, 0.9856], ["O", "8f", 0.1379, 0.2743, 0.6847]], "relaxed_in": "r²SCAN+U (U = 1.7 eV on Mn)", "starting_structure": "a calculated one from the Materials Project"}, "ground_state": {"method": "r²SCAN+U", "program": "dft", "energy_above_hull_meV_per_atom": 3, "magnetic_order": "ferromagnetic"}, "notes_on_the_results": {"notes": ["Every transition is moved up by 1.56 eV, which makes the least direct gap 2.74 eV, as in HSE06. That is also its band gap.", "The transition across r²SCAN+U's least direct gap, at Γ, is weak: its Kane energy 2|p|²/m is 0.08 eV, as a mean over polarisations. No transition at that point up to 3.0 eV higher has a mean Kane energy of 1 eV.", "Some polarisation reaches 1 per μm at 2.75 eV, and at 3.16 eV all of them do, a spread of 0.41 eV. The first polarisation lies at 31° from c and the last along b, 90° apart.", "Up to 10 eV, the mean ε₂, smoothed, has peaks of 0.93 at 3.7 eV, 1.5 at 4.7 eV and 3.0 at 7.2 eV.", "The mean index rises by 0.0494 from 656 to 486 nm, for an Abbe number of 18.3, which doesn't count, since the crystal absorbs at or near those wavelengths.", "Sunlight (AM1.5G) offers 3.6 mA/cm² above the band gap of 2.74 eV, of which a film 500 nm thick on a mirror, with no reflection at its front, absorbs 2.6. With only the radiative loss of a perfect absorber with that gap, a film's efficiency would be 5.7%. That is as uncertain as the absorption near the edge.", "The shift exceeds the gap that it corrects, so the strength of the absorption near the edge is uncertain. Where that absorption is strong, the index is uncertain too, even at long wavelengths. In a magnet one shift for all transitions is crude, and those within an ion's own shell, which colour many such crystals, are missing."]}, "run_times": {"this_property": ["HSE06 single point (20 atoms, 32 k-points, spin-polarised): 24 s on 16 vCPUs (AMD EPYC).", "r²SCAN+U single point with independent-particle optics, 2 runs (20 atoms, 224 k-points, spin-polarised): 44 s (1 k-point for the optics, 36 empty bands) and 17 min (64 empty bands) on 16 vCPUs (AMD EPYC).", "Together these used 4.7 vCPU-hours."]}}